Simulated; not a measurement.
{"formula": "Sr4Se3S", "space_group": "P4/mmm", "property": "point defect", "of": {"defect": "S vacancy"}, "method": {"name": "DD-RSH-CAM supercell at one k-point, with the atoms held where r²SCAN+rVV10 left them after a search in PBEsol, and corrected for its size", "program": "VASP 6.6.1, with our DFT code for the band gap and the permittivities, and pydefect 0.10.1 for the correction", "known_error": "Seven anion vacancies' levels were 0.2 eV from measured ones on average."}, "notes": ["Charges from +2 to 0 were calculated, in a supercell of 48 atoms whose images lie 9.8 Å apart. There, at one mean-value k-point, away from Γ, VASP relaxed six defect structures with PBEsol, and then, with r²SCAN+rVV10, the best at each charge that the defect held. A relaxation stops, often at its first step in the second functional, once it is predicted to gain under 4 meV more in the first or 8 meV in the second, and that gain is counted. One that runs out of steps may have up to 50 meV left. The size correction (after Kumagai and Oba) uses a static permittivity of 10.3 to 10.5 by axis.", "The remaining notes are on the crystal's structure and ground state.", "The gap in r²SCAN+rVV10 is typically 20 to 30% too narrow, by our tests."], "caution": "Some of these results are doubtful; see the notes after them.", "structure": {"cell": {"a": 4.377, "c": 12.371}, "sites": [["Sr", "1a", 0, 0, 0], ["Sr", "1b", 0, 0, 0.5], ["Sr", "2h", 0.5, 0.5, 0.2549], ["Se", "1c", 0.5, 0.5, 0], ["Se", "2g", 0, 0, 0.2516], ["S", "1d", 0.5, 0.5, 0.5]], "relaxed_in": "r²SCAN+rVV10", "starting_structure": "a calculated one from the Open Quantum Materials Database"}, "values": {"host_band_gap_eV": 3.79, "stable_charges": [2, 1, 0], "further_charges_may_be_stable": true, "transition_levels": [{"charges": "+2/+1", "above_valence_band_eV": 1.98, "below_conduction_band_eV": 1.81}, {"charges": "+1/0", "above_valence_band_eV": 3.11, "below_conduction_band_eV": 0.68}]}, "ground_state": {"method": "r²SCAN+rVV10", "program": "our DFT code", "energy_above_hull_meV_per_atom": 8, "magnetic_order": "none"}, "notes_on_the_results": {"notes": ["VASP then ran DD-RSH-CAM on three of the defect's structures and on the perfect cell, with the atoms held. Those are the states that were stable in r²SCAN or might become so, and the hybrid hasn't tested any other charge. The valence-band top is the perfect cell's highest level, moved by r²SCAN's step from its k-point to the true top, and the gap of 3.8 eV is DD-RSH-CAM's by our DFT code. DD-RSH-CAM's share of exact exchange falls from 100% at short range to 22% at long range, which is the inverse of the crystal's electronic permittivity, and is half way between at 0.4 Å.", "As the Fermi level rises through the gap, the defect's charge goes from +2 to +1, then 0. (+2/+1) lies 1.98 eV above the valence-band top and 1.81 eV below the conduction-band bottom. (+1/0) lies 3.11 eV above the valence-band top and 0.68 eV below the conduction-band bottom. No negative state was found to be stable in the gap.", "Counting from the valence-band top, the study from r²SCAN+rVV10's energies, in HSE06's gap of 3.1 eV, has (+2/+1) at 1.36 eV; (+1/0) at 2.61 eV. That puts (+2/+1) 1.75 eV and (+1/0) 0.49 eV below HSE06's conduction-band bottom.", "At a charge of +2, its 6 nearest Sr (at first 3.03 to 3.09 Å away) move about 0.3 Å outwards. At a charge of +1, with one unpaired electron and 62% of the atoms' spin on six Sr, its 6 nearest Sr (at first 3.03 to 3.09 Å away) move about 0.15 Å outwards. At a charge of 0, its 6 nearest Sr (at first 3.03 to 3.09 Å away) move about 0.05 Å outwards.", "No run was made at a negative charge, since the search stops where PBEsol shows no level of the defect's own for more electrons, so such a state isn't ruled out.", "Another form of this crystal is 4 meV per atom lower, so this one may be unstable to a distortion that this supercell can't hold."]}, "run_times": {"this_property": ["Our DFT code, r²SCAN DFPT permittivity and Born charges with their ground state (8 atoms, 72 k-points, further k-points of its own for the field's response): 9 s on 16 vCPUs (AMD EPYC).", "Our DFT code, RPA@r²SCAN dielectric matrix at one q-point with its ground state (8 atoms, 4 k-points, 988 empty bands, 150 eV screening cutoff): 29 s on 16 vCPUs (Intel Xeon).", "Our DFT code, DD-RSH-CAM single point (8 atoms, 36 k-points): 32 s on 16 vCPUs (Intel Xeon).", "Our DFT code, r²SCAN single point, 2 runs (8 atoms): 12 s (36 k-points) and 19 s (144 k-points) on 4 vCPUs (Intel Xeon).", "Our DFT code, r²SCAN single point with band energies, 3 runs (8 atoms): from 10 s (36 k-points, bands at 8 k-points) to 16 s (36 k-points, bands at 40 k-points) on 4 vCPUs (Intel Xeon), summing to 39 s.", "Our DFT code, HSE06 single point (8 atoms, 36 k-points): 24 s on 16 vCPUs (Intel Xeon).", "Our DFT code, r²SCAN DFPT Γ-point phonons, permittivity and Born charges with their ground state (8 atoms, 72 k-points, further k-points of its own for the field's response): 55 s on 16 vCPUs (Intel Xeon).", "pydefect, finite-size charge corrections, 8 runs: 2 to 6 s each on 4 vCPUs, summing to 23 s.", "Its runs, timed or not, include those on the perfect crystal, and the semilocal search for the defect's structures."]}}